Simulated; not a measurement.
{"material": "Re(0001) on Zr-ended ZrB₂(0001) (aluminium diboride structure)", "family": "metal films on borides", "design": {"metal": "Re(0001)", "substrate": "ZrB2(0001):Zr"}, "interface": "Re(0001) on Zr-ended ZrB₂(0001) (aluminium diboride structure)", "metal_structure": "hcp", "model": "A clean film on a clean face, at 0 K. It is strained to a common cell with at least six of its atoms to a layer, and never to a smaller one or a multiple of that, even where the two lattices match, so it usually meets the face at many different sites. The work of adhesion is the work to part them, or twice the metal's surface energy if that is less. The contact angle follows from it by the Young–Dupré equation.", "method": "r²SCAN+rVV10 with PAW at 450 eV, in the DFT code. The learned potential PET-MAD searched for the face's reconstruction and the film's placing, and DFT relaxed the lowest that it found, with the ceramic's lower half held and the film's outer layers rigid. There is no dipole correction. Each material's crystal and surface energy, and an insulator's band edges, were calculated once beforehand, and aren't among this design's timed runs.", "check_against_measurements": {"summary": "The work of adhesion was compared with published wetting, mostly read at second hand (Samsonov 1973, Passerone 2006 and 2007, and others). Nearly all is of liquid drops, whose works were divided by 0.78, the median ratio of the liquids' measured tensions to the calculated surface energies. On 18 pairs, changes were 1.21 J/m² off, against 1.36 for predicting none. All 18 were calculated to wet fully, though 13 were measured at over 90°, perhaps on oxidised faces. Each value is then twice the metal's surface energy, whatever the substrate. With one disputed pair, Cu on TiB₂, the method is no better than predicting no change. The height is unchecked. Those pairs are all on TiB₂, ZrB₂ and HfB₂, so the other borides are unchecked, as are films of Sb, Bi and compounds.", "properties": {"work of adhesion": {"bar": "missed, with an error in a change of 1.21 J/m² where at most 0.45 was allowed, and 55% of signs right where 80% were needed", "least_change_taken_as_resolved": "1.3 J/m²"}}}, "work_of_adhesion_J_per_m2": 4.91, "work_to_part_J_per_m2": 4.91, "work_to_part_before_sides_relax_J_per_m2": 5.18, "work_to_part_by_PET_MAD_J_per_m2": 4.75, "given_back_as_sides_relax_J_per_m2": {"film": 0.22, "ceramic": 0.04}, "contact_angle_degrees": 58, "metal_surface_energy_J_per_m2": 3.21, "ceramic_surface_energy_mean_of_both_faces_J_per_m2": 4.35, "first_layer_above_highest_ceramic_atom_angstrom": 2.5, "first_layer_to_nearest_ceramic_atom": {"Re–B": {"least_angstrom": 4.23, "mean_angstrom": 4.3, "film_atoms": 9, "film_atoms_near_the_least": 9, "near_means_within_angstrom": 0.35}, "Re–Zr": {"least_angstrom": 2.71, "mean_angstrom": 2.83, "film_atoms": 9, "film_atoms_near_the_least": 9, "near_means_within_angstrom": 0.35}}, "in_the_top_angstrom_of_a_cell_of_the_bare_face": "1 Zr", "area_angstrom2": 60.7, "film_principal_strains": [0.0138, 0.0138], "angle_as_laid_between_film_shortest_in_plane_bond_and_face_shortest_repeat_degrees": 19.1, "k_mesh": [4, 4, 1], "structure_relaxed_by_PET_MAD": {"cell_angstrom": [[-6.328, -5.48, 0.0], [1.582, -8.22, 0.0], [0.0, 0.0, 28.909]], "elements": ["B", "B", "B", "B", "B", "B", "B", "B", "B", "B", "B", "B", "B", "B", "Zr", "Zr", "Zr", "Zr", "Zr", "Zr", "Zr", "B", "B", "B", "B", "B", "B", "B", "B", "B", "B", "B", "B", "B", "B", "Zr", "Zr", "Zr", "Zr", "Zr", "Zr", "Zr", "B", "B", "B", "B", "B", "B", "B", "B", "B", "B", "B", "B", "B", "B", "Zr", "Zr", "Zr", "Zr", "Zr", "Zr", "Zr", "Re", "Re", "Re", "Re", "Re", "Re", "Re", "Re", "Re", "Re", "Re", "Re", "Re", "Re", "Re", "Re", "Re", "Re", "Re", "Re", "Re", "Re", "Re", "Re", "Re", "Re", "Re", "Re", "Re", "Re", "Re", "Re", "Re", "Re", "Re", "Re"], "positions_angstrom": [[-3.163, -9.134, 5.5], [-4.745, -6.394, 5.5], [-1.581, -6.393, 5.5], [-3.163, -3.653, 5.5], [0.001, -3.653, 5.5], [0.001, -9.134, 5.5], [-4.745, -11.874, 5.5], [-1.583, -10.046, 5.5], [-3.165, -7.306, 5.5], [-0.001, -7.306, 5.5], [-1.583, -4.566, 5.5], [-4.746, -10.046, 5.5], [-0.001, -1.826, 5.5], [-4.747, -4.566, 5.5], [-3.164, -10.96, 7.142], [-4.746, -8.22, 7.142], [-1.582, -8.22, 7.142], [-3.164, -5.48, 7.142], [0.0, -5.48, 7.142], [-1.582, -2.74, 7.142], [-4.746, -13.7, 7.142], [-3.164, -9.134, 8.954], [-4.746, -6.394, 8.954], [-1.582, -6.393, 8.954], [-3.164, -3.653, 8.954], [0.0, -3.653, 8.954], [0.0, -9.134, 8.954], [-4.746, -11.874, 8.954], [-1.582, -10.047, 8.954], [-3.164, -7.307, 8.954], [0.0, -7.307, 8.954], [-1.582, -4.567, 8.954], [-4.746, -10.047, 8.954], [0.0, -1.827, 8.954], [-4.746, -4.567, 8.954], [-3.162, -10.96, 10.736], [-4.745, -8.221, 10.731], [-1.584, -8.221, 10.735], [-3.164, -5.478, 10.731], [0.0, -5.479, 10.728], [-1.583, -2.737, 10.735], [-0.001, 0.001, 10.73], [-3.168, -9.149, 12.525], [-4.745, -6.393, 12.524], [-1.587, -6.385, 12.509], [-3.146, -3.646, 12.525], [0.008, -3.652, 12.509], [-0.014, -9.12, 12.522], [-4.748, -11.882, 12.51], [-1.583, -10.043, 12.53], [-3.175, -7.311, 12.514], [-0.007, -7.303, 12.518], [-1.575, -4.557, 12.519], [-4.742, -10.055, 12.519], [0.001, -1.814, 12.512], [-4.734, -4.574, 12.514], [-3.161, -11.049, 14.259], [-4.761, -8.233, 14.25], [-1.65, -8.169, 14.256], [-3.14, -5.483, 14.255], [-0.001, -5.479, 14.236], [-1.514, -2.687, 14.254], [1.58, -8.212, 14.25], [-6.323, -19.598, 16.721], [-6.988, -16.925, 16.832], [-5.661, -22.386, 16.837], [-4.248, -17.702, 16.714], [-4.723, -15.078, 16.749], [-3.677, -20.441, 16.713], [-8.366, -21.302, 16.754], [-9.078, -18.619, 16.75], [-7.932, -23.96, 16.864], [-5.28, -20.765, 18.946], [-5.788, -18.047, 18.948], [-6.324, -15.318, 18.978], [-3.185, -18.962, 18.954], [-3.684, -16.219, 18.935], [-4.238, -13.475, 18.936], [-7.376, -22.586, 18.991], [-7.912, -19.845, 18.941], [-8.46, -17.124, 18.982], [-6.332, -19.56, 21.184], [-6.859, -16.82, 21.184], [-5.804, -22.3, 21.184], [-4.223, -17.733, 21.184], [-4.75, -14.993, 21.184], [-3.695, -20.473, 21.184], [-8.441, -21.387, 21.184], [-8.968, -18.647, 21.184], [-7.914, -24.127, 21.184], [-5.277, -20.778, 23.409], [-5.805, -18.038, 23.409], [-6.332, -15.298, 23.409], [-3.168, -18.951, 23.409], [-3.695, -16.211, 23.409], [-4.223, -13.471, 23.409], [-7.386, -22.604, 23.409], [-7.914, -19.864, 23.409], [-8.441, -17.124, 23.409]]}, "structure_relaxed_by_DFT": {"cell_angstrom": [[-6.328, -5.48, 0.0], [1.582, -8.22, 0.0], [0.0, 0.0, 28.909]], "elements": ["B", "B", "B", "B", "B", "B", "B", "B", "B", "B", "B", "B", "B", "B", "Zr", "Zr", "Zr", "Zr", "Zr", "Zr", "Zr", "B", "B", "B", "B", "B", "B", "B", "B", "B", "B", "B", "B", "B", "B", "Zr", "Zr", "Zr", "Zr", "Zr", "Zr", "Zr", "B", "B", "B", "B", "B", "B", "B", "B", "B", "B", "B", "B", "B", "B", "Zr", "Zr", "Zr", "Zr", "Zr", "Zr", "Zr", "Re", "Re", "Re", "Re", "Re", "Re", "Re", "Re", "Re", "Re", "Re", "Re", "Re", "Re", "Re", "Re", "Re", "Re", "Re", "Re", "Re", "Re", "Re", "Re", "Re", "Re", "Re", "Re", "Re", "Re", "Re", "Re", "Re", "Re", "Re", "Re"], "positions_angstrom": [[-3.163, -9.134, 5.5], [-4.745, -6.394, 5.5], [-1.581, -6.393, 5.5], [-3.163, -3.653, 5.5], [0.001, -3.653, 5.5], [0.001, -9.134, 5.5], [-4.745, -11.874, 5.5], [-1.583, -10.046, 5.5], [-3.165, -7.306, 5.5], [-0.001, -7.306, 5.5], [-1.583, -4.566, 5.5], [-4.746, -10.046, 5.5], [-0.001, -1.826, 5.5], [-4.747, -4.566, 5.5], [-3.164, -10.96, 7.142], [-4.746, -8.22, 7.142], [-1.582, -8.22, 7.142], [-3.164, -5.48, 7.142], [0.0, -5.48, 7.142], [-1.582, -2.74, 7.142], [-4.746, -13.7, 7.142], [-3.164, -9.134, 8.954], [-4.746, -6.394, 8.954], [-1.582, -6.393, 8.954], [-3.164, -3.653, 8.954], [0.0, -3.653, 8.954], [0.0, -9.134, 8.954], [-4.746, -11.874, 8.954], [-1.582, -10.047, 8.954], [-3.164, -7.307, 8.954], [0.0, -7.307, 8.954], [-1.582, -4.567, 8.954], [-4.746, -10.047, 8.954], [0.0, -1.827, 8.954], [-4.746, -4.567, 8.954], [-3.162, -10.96, 10.738], [-4.745, -8.22, 10.732], [-1.582, -8.223, 10.736], [-3.165, -5.479, 10.732], [0.0, -5.481, 10.732], [-1.584, -2.74, 10.736], [-0.001, -0.002, 10.732], [-3.164, -9.145, 12.516], [-4.746, -6.396, 12.519], [-1.587, -6.391, 12.5], [-3.156, -3.649, 12.516], [0.005, -3.652, 12.5], [-0.01, -9.13, 12.512], [-4.746, -11.881, 12.502], [-1.584, -10.048, 12.527], [-3.17, -7.313, 12.506], [-0.006, -7.308, 12.507], [-1.58, -4.562, 12.508], [-4.742, -10.054, 12.508], [-0.002, -1.822, 12.505], [-4.739, -4.571, 12.508], [-3.175, -11.033, 14.25], [-4.763, -8.236, 14.243], [-1.63, -8.173, 14.245], [-3.144, -5.487, 14.243], [-0.001, -5.482, 14.215], [-1.521, -2.713, 14.25], [1.573, -8.21, 14.241], [-6.315, -19.588, 16.705], [-7.02, -16.938, 16.805], [-5.628, -22.401, 16.798], [-4.253, -17.708, 16.697], [-4.713, -15.097, 16.738], [-3.686, -20.43, 16.7], [-8.346, -21.284, 16.742], [-9.101, -18.613, 16.738], [-7.93, -23.924, 16.833], [-5.294, -20.752, 18.871], [-5.776, -18.034, 18.874], [-6.336, -15.304, 18.91], [-3.187, -18.973, 18.874], [-3.673, -16.214, 18.87], [-4.242, -13.481, 18.872], [-7.372, -22.592, 18.916], [-7.92, -19.831, 18.872], [-8.449, -17.108, 18.915], [-6.332, -19.555, 21.139], [-6.86, -16.815, 21.139], [-5.805, -22.295, 21.139], [-4.223, -17.728, 21.139], [-4.75, -14.988, 21.139], [-3.696, -20.468, 21.139], [-8.442, -21.382, 21.139], [-8.969, -18.642, 21.139], [-7.914, -24.122, 21.139], [-5.278, -20.773, 23.364], [-5.805, -18.033, 23.364], [-6.332, -15.293, 23.364], [-3.168, -18.946, 23.364], [-3.696, -16.206, 23.364], [-4.223, -13.466, 23.364], [-7.387, -22.6, 23.364], [-7.914, -19.86, 23.364], [-8.442, -17.12, 23.364]]}, "run_times": ["search of a film's placings with PET-MAD (99 atoms): 42 s on 16 vCPUs (AMD EPYC).", "r²SCAN+rVV10 relaxation of a slab, 5 runs (36 to 99 atoms): 43 to 434 s each on 16 vCPUs (Intel Xeon)."]}